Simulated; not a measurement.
{"material": "amorphous Si₅₆Mg₄₄ oxynitride with 21% N", "family": "silicate glasses and oxynitrides", "design": {"base": "Si", "second": "Mg", "second_percent": 44, "third": null, "third_percent": 0, "fourth": null, "fourth_percent": 0, "nitrogen": 21}, "nominal_atomic_percent": {"Mg": 18.24, "N": 12.29, "O": 46.24, "Si": 23.22}, "method": "The learned potential PET-MAD-S 1.6 cooled 6 melts of about 98 atoms (starting temperature 3700 to 4000 K) at 81 to 88 K/ps, with its pressure corrected to DFT's, to 45% of their starting temperature, and then to 300 K in a few ps. r²SCAN+rVV10 then relaxed each glass's atoms and volume at 0 K. Springs kept the hot anions from pairing. So fast a quench leaves more disorder than a real glass has, and the composition may really crystallise or unmix. VASP then calculated the cells in r²SCAN+rVV10 at one k-point, without spin. A cell counts as relaxed if no force is over 0.15 eV/Å. A learned potential proposes how the ions follow a strain or a field, and directions in which it slides are pinned. That can leave one cell's modulus a fifth too high. The moduli are Voigt's averages, an upper bound. Neighbours are counted within 1.32 times the cation's usual distance to its three nearest anions, and their means are over the cations. The mean bond length averages each kind of bond's median. The formation energy is from the elements' crystals and molecules, whose runs had their own cutoff and k-meshes, with no correction. The electrons' responses are plain r²SCAN's. The spectrum is of independent electrons on a finer mesh, with the empty bands raised by HSE06's shift. Tauc's line is fitted where α is 30,000 to 200,000 per cm, and no gap is given where it ends well below the cells' lowest transitions. The index is at 633 nm, from ε∞ in a finite field, with that spectrum's dispersion.", "check_against_measurements": {"summary": "Against measurements on dense films and bulk glasses of oxides and oxynitrides, this method's mean error, and its root-mean-square error in a change, were: density 1% low and 5% (45 cases); Young's modulus 18% low and 21% (29 cases); index 1% high and 3% (34 cases); dielectric constant κ 3% low and 37% (76 cases); Tauc gap 13% low and 23% (31 cases, and 1 with no value). Over amorphous materials of all sorts, they were 1% high and 2% for 50 bond lengths, and 1% high and 13% for 53 coordination numbers. No formation energy or thermal conductivity was compared.", "properties": {"density": {"bar": "met", "least_change_taken_as_resolved": "12%"}, "Young's modulus": {"bar": "missed, with an error in a change of 21% (23% among films), against a bar of 11% and 64% for predicting no change", "least_change_taken_as_resolved": "26%"}, "refractive index": {"bar": "missed, with an error in a change of 4.1% among films, against a bar of 3.5% and 19% for predicting no change", "least_change_taken_as_resolved": "7%"}, "dielectric constant κ": {"bar": "missed, with an error in a change of 37% (45% among films), against a bar of 15% and 90% for predicting no change", "least_change_taken_as_resolved": "45%"}, "Tauc gap": {"bar": "missed, with an error in a change of 23%, against a bar of 9% and 39% for predicting no change", "least_change_taken_as_resolved": "26%"}, "mean bond length": {"bar": "missed, with an error in a change of 2.7% among films, against a bar of 2% and 22% for predicting no change", "least_change_taken_as_resolved": "4%"}, "mean coordination number": {"bar": "missed, with an error in a change of 13% (15% among films), against a bar of 10% and 69% for predicting no change", "least_change_taken_as_resolved": "17%"}}}, "density_g_per_cm3": {"mean": 2.827, "standard_error": 0.03, "cells": 6}, "youngs_modulus_gpa": {"mean": 120.681, "standard_error": 3.095, "cells": 6}, "refractive_index": {"mean": 1.68, "standard_error": 0.007, "cells": 4}, "static_dielectric_constant": {"mean": 7.852, "standard_error": 0.288, "cells": 4}, "tauc_gap_ev": {"mean": 5.511, "standard_error": 0.066, "cells": 4}, "mean_coordination": {"mean": 4.322, "standard_error": 0.046, "cells": 6}, "mean_bond_length_angstrom": {"mean": 1.854, "standard_error": 0.007, "cells": 6}, "formation_energy_ev_per_atom": {"mean": -2.573, "standard_error": 0.004, "cells": 6}, "reuss_lower_bound_on_youngs_modulus_gpa": 115.171, "neighbours": {"Mg": {"N": {"number": 1.0, "median_distance_angstrom": 2.124}, "O": {"number": 3.731, "median_distance_angstrom": 2.053}}, "N": {"Mg": {"number": 1.5, "median_distance_angstrom": 2.124}, "Si": {"number": 2.028, "median_distance_angstrom": 1.692}}, "O": {"Mg": {"number": 1.471, "median_distance_angstrom": 2.053}, "Si": {"number": 1.467, "median_distance_angstrom": 1.641}}, "Si": {"N": {"number": 1.066, "median_distance_angstrom": 1.692}, "O": {"number": 2.934, "median_distance_angstrom": 1.641}}}, "spectrum": {"note": "Near and below the gap it includes the defect states that so fast a quench leaves.", "photon_energy_ev": [4.5, 5.0, 5.5, 6.0, 6.5, 7.0, 7.5, 8.0, 8.5], "epsilon_2": [0.003, 0.005, 0.041, 0.128, 0.248, 0.451, 0.74, 1.094, 1.461]}, "notes_on_the_results": {"remarks": ["HSE06's highest filled and lowest empty levels at Γ, which may be a defect's, lie 4.50, 4.62, 4.31, 4.72 eV apart in the cells. It puts the six levels on each side of the gap 0.99 eV further apart, on average, than r²SCAN does.", "Tauc's line is fitted to the cells' mean r²SCAN spectrum of independent electrons, raised by that much, where α is 30,000 to 200,000 cm⁻¹. α first reaches 10,000 cm⁻¹ at 5.70 eV and 100,000 cm⁻¹ at 7.25 eV.", "The cells' own indices are 1.699, 1.673, 1.666, 1.680, and those cells' mean density is 2.829 g/cm³."]}, "run_times": ["melt and quench on the learned potential PET-MAD-S 1.6 (with VASP's single points, to correct its pressure), 6 runs (96 to 99 atoms): 2,886 to 4,764 s each on 4 vCPUs (AMD EPYC, Intel Xeon).", "r²SCAN+rVV10 relaxation in VASP, 6 runs (96 to 99 atoms): 209 to 421 s each on 16 vCPUs (AMD EPYC).", "r²SCAN response to a field in VASP, 4 runs (96 to 99 atoms): 424 to 922 s each on 16 vCPUs (AMD EPYC, Intel Xeon).", "r²SCAN+rVV10 force constants in VASP, 4 runs (96 to 99 atoms): 357 to 419 s each on 16 vCPUs (AMD EPYC, Intel Xeon).", "r²SCAN+rVV10 elastic constants in VASP, 6 runs (96 to 99 atoms): 604 to 929 s each on 16 vCPUs (AMD EPYC).", "HSE06 levels in VASP, 4 runs (96 to 99 atoms): 83 to 136 s each on 16 vCPUs (AMD EPYC).", "r²SCAN optical spectrum in VASP, 4 runs (96 to 99 atoms): 357 to 696 s each on 16 vCPUs (AMD EPYC)."]}